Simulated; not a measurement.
{"title": "Next cycle's ligand exchange, on β-Si₃N₄(0001) with 6.0 NH₂ and 6.0 NH per nm²: first TaCl₅ binds at N–H and loses Cl as HCl; then NH₃ replaces the grafted group's Cl with NH₂, releasing HCl (four times); and in this step SiH₂I₂ binds at the grafted group's N–H and loses I as HI", "sort": "next cycle's ligand exchange", "process": "Steps of this sort occur in a precursor's half-cycle of atomic layer deposition. These molecules and this surface are one of many combinations that were calculated for comparison, and need not be a working process.", "equation": "Ta–N–H* + SiH₂I₂ → Ta–N–SiH₂I* + HI", "notation": "A star marks what is bound to the surface. The atoms before a grafted atom count the surface's hydrogens that its ligands have taken, and it may be bonded to more.", "surface": "β-Si₃N₄(0001) with 6.0 NH₂ and 6.0 NH per nm², carrying the product of N–H* + TaCl₅ → N–TaCl₄* + HCl, and then of N–TaCl₄* + NH₃ → N–TaCl₃(NH₂)* + HCl, and then of N–TaCl₃(NH₂)* + NH₃ → N–TaCl₂(NH₂)₂* + HCl, and then of N–TaCl₂(NH₂)₂* + NH₃ → N–TaCl(NH₂)₃* + HCl, and then of N–TaCl(NH₂)₃* + NH₃ → N–Ta(NH₂)₄* + HCl. Its Ta atom is bonded to one NH of the face's own", "molecules": ["TaCl₅, tantalum pentachloride", "NH₃, ammonia", "SiH₂I₂, diiodosilane", "HI, hydrogen iodide"], "series": [{"series": "on β-Si₃N₄(0001) with 6.0 NH₂ and 6.0 NH per nm²: first TaCl₅ binds at N–H and loses Cl as HCl; then NH₃ replaces the grafted group's Cl with NH₂, releasing HCl (four times); and in this step SiH₂L₂ binds at the grafted group's N–H and loses L as HL", "what_changes": "the ligand L", "here": "I"}, {"series": "on β-Si₃N₄(0001) with 6.0 NH₂ and 6.0 NH per nm², at a grafted M–NH₂: SiH₂I₂ binds at N–H and loses I as HI", "what_changes": "the hydroxide or amide that is grafted beneath", "here": "Ta(NH₂)₄"}], "method": {"slab": "The slab was cut from the bulk crystal, with five atomic planes. Its lowest layers are held at the bulk's places, and their cut bonds are capped with H. Its top was annealed with the learned potential PET-MAD-S 1.6, and r²SCAN+rVV10 then chose among several forms. The cell has r²SCAN+rVV10's own lattice constants. The crystal's own narrow channels run straight through the slab, to its held back. For this record DFT relaxed all but the 60 held atoms of the slab's 171 (TaSi₄₅N₇₃H₅₂), in a periodic cell of 13.16 by 13.16 Å at 120° (1.50 nm²) that is 27.5 Å high. Any DFT that went into making the slab beforehand, as for its lattice constants, was done in our DFT code, another plane-wave PAW code.", "dft": "Plane-wave PAW DFT in VASP 6.6.1, with a cutoff of 500 eV, the Γ point alone, Gaussian smearing of 0.01 eV and a dipole correction. Each gas is one molecule in a box, at the same cutoff. The PAW datasets are VASP's H_GW, I, N_GW_new, Si and Ta_sv_GW, whose projectors are applied in real space on slabs. Structures were converged on r²SCAN+rVV10's own forces, to 0.03 eV/Å unless a doubt says otherwise, by our optimiser, in which a learned potential only chooses the next point. Each energy is then a single point from a fresh start, with its total moment held at a whole number. Where a closed shell on a slab had orbitals that polarise easily, or a narrow gap, a start with opposed moments was tried too, and a triplet if that won, if the gap was narrow or, in r²SCAN+rVV10, if one atom had filled and empty levels close together. A molecule with a small gap was tried at other total moments. Other methods began from r²SCAN+rVV10's moments, and on a slab kept an open shell's total. The lowest state is given, and that search can miss a lower one. The values in HSE06-D3(BJ), rev-vdW-DF2 and RPBE are such single points on r²SCAN+rVV10's structures, and not those methods' own minima or saddles. RPBE has no dispersion term, so can put a state that dispersion binds, as it does a large adsorbed molecule, far too high. Short launches in RPBE start each run, seed its spins, and print the charges of r²SCAN+rVV10's orbitals, which they then hold still. Their energies and forces, of which VASP can warn, aren't used.", "search": "Paths were searched with the potential PET-MAD (PET-MAD-S 1.6, learned from r²SCAN without spin), with D3(BJ) added. From 24 choices of reacting atoms it relaxed 224 poses with the bonds half made, tried to climb from 36 of them to saddles, and drove the bonds from 20 other starts, and found 30 paths, repeats included. The choices were of these sorts: at an NH₂ bonded to one Ta, with that group's own hydrogen; at an NH₂ bonded to one Ta, with the proton brought to an NH₂ bonded to one Ta; at an NH₂ bonded to one Ta, with the proton brought to an NH bonded to one Si and one Ta. A second learned potential made 177 further searches for saddles and relaxed 200 poses of the adsorbed gas. The path that is given began as the second potential's proposal. 8 of the lowest paths were then tried in DFT. The record gives one that runs downhill from the gas if there is one, and otherwise the lowest, preferring those without side reactions. Each saddle has a negative curvature in DFT, and was followed down on both sides. A lower path, or another reaction altogether, may exist. Any barrier between the gas and the path's start wasn't searched for in DFT.", "zero_point_terms": "They are harmonic, from the vibrations of 12 atoms at and around the reacting bonds, with all the others held. Each is for r²SCAN+rVV10's own states, and needn't suit a method whose value is between others. DFT's are from central differences of 0.03 Å, which soften the turning of an X–H, so that a free H₂'s or HF's reads up to about 200i cm⁻¹. "}, "known_errors": ["This sort of step missed our check against measurements. Against 4 measured apparent activation energies, of silanes with silica's OH and of water with Al–CH₃, with zero-point terms added, r²SCAN+rVV10 was off by 0.27 eV on average (31% of their mean size), and too low in 2. On the same structures the error was 0.26 eV (30%) in HSE06-D3(BJ), 0.28 eV (33%) in rev-vdW-DF2, 0.48 eV (56%) in RPBE. Of 5 differences over 0.3 eV between those cases, r²SCAN+rVV10 had the right sign in 3, and was off by 0.45 eV (55%) on average. One reference was measured in supercritical CO₂, and one is our slope through two measured rates. No barrier of a metal precursor, or on a nitride, was checked. As a rough test of energies, one molecule's ligand exchanges in r²SCAN+rVV10 released this share of a whole cycle's measured heat, which includes the film's condensation: 72% for Al₂O₃. These checks, and any counts of repeated searches, are from calculations in our DFT code, another code. On our DFT code's structures for 81 cases, VASP's barriers and energies differed from that code's by a mean 0.016 eV in r²SCAN+rVV10 (1.4% of their mean size), by 0.009 eV or less in HSE06-D3(BJ) and RPBE (under 1%), and by 0.031 eV in rev-vdW-DF2 (3%). In the 38 quickest of 64 cases that were repeated whole, r²SCAN+rVV10's values differed by a median 0.013 eV (1%). But three of those searches ended with another path or site, and had values up to fourfold, or 1.5 eV, apart.", "In 97 random steps of this kind, searched with one potential, a second search with twice the tries found a path more than 0.1 eV lower, or one with no barrier, in 16, where barriers averaged 0.9 eV. Three slower ones hadn't ended, and neither search can find a mechanism that wasn't among its routes.", "In our DFT code, a finer k-mesh moved barriers and reaction energies by under 0.01 eV on average (under 1%), and by 0.17 eV at most.", "Energies are electronic ones, extrapolated to no smearing, with no zero-point, thermal or entropy terms and no spin–orbit coupling. They hold for this slab and coverage, and the slab's size wasn't varied for this case."], "doubts": ["Some of these results are doubtful; see the notes after them."], "reacting_bonds": {"site_and_mechanism": "at an NH₂ bonded to one Ta, with the proton brought to an NH bonded to one Si and one Ta (as the search began, since a pair that it drew together doesn't meet on the path)", "bonds_to_form": ["Si172–N163"], "bonds_to_break": ["N163–H165", "Si172–I175"], "pairs_that_the_search_drew_together": ["H165–I175", "H165–N134"]}, "outcome": "One saddle was found on the path. The path's largest rise is from the path's end to the products apart.", "values": [{"quantity": "barrier", "definition": "The energy of the saddle less that of the path's start.", "eV": {"r²SCAN+rVV10": 0.98, "HSE06-D3(BJ)": 1.06, "rev-vdW-DF2": 0.93, "RPBE": 0.85}, "agreement": "The slab's 3 methods with dispersion span 0.13 eV, or 13% of r²SCAN+rVV10's value.", "zero_point_term_to_add_eV": {"r²SCAN+rVV10": -0.18}}, {"quantity": "saddle's energy from the gas", "definition": "The energy of the saddle less that of the reactants apart. It's negative where the saddle lies below the gas's level.", "eV": {"r²SCAN+rVV10": -0.53, "HSE06-D3(BJ)": -0.63, "rev-vdW-DF2": -0.45, "RPBE": 0.4}, "agreement": "The slab's 3 methods with dispersion agree on the sign, and span 0.18 eV, or 34% of r²SCAN+rVV10's value. RPBE, without dispersion, has the opposite sign to r²SCAN+rVV10.", "zero_point_term_to_add_eV": {"r²SCAN+rVV10": -0.1}}, {"quantity": "reverse barrier, with further reactions", "definition": "The energy of the saddle less that of the path's end. It isn't that of the equation as written, since other bonds have changed too (in the path's end, N142–H165 formed).", "eV": {"r²SCAN+rVV10": 1.03, "HSE06-D3(BJ)": 1.08, "rev-vdW-DF2": 0.95, "RPBE": 0.8}, "agreement": "The slab's 3 methods with dispersion span 0.13 eV, or 13% of r²SCAN+rVV10's value.", "zero_point_term_to_add_eV": {"r²SCAN+rVV10": -0.18}}, {"quantity": "largest rise, with further reactions", "definition": "Each method's own largest rise from one state to a later one, between the reactants and the products, among the states that it calculated. In r²SCAN+rVV10 it's from the path's end to the products apart. It isn't that of the equation as written, since other bonds have changed too (in the path's end, N142–H165 formed).", "eV": {"HSE06-D3(BJ)": 1.44, "rev-vdW-DF2": 1.21, "RPBE": 0.85}, "zero_point_term_to_add_eV": {"r²SCAN+rVV10": -0.2}}, {"quantity": "adsorption energy", "definition": "The energy of the path's start less that of the reactants apart. It's negative where the gas binds. In that state N163–Si172 formed already, though none of the step's bonds has parted. Only places near the reacting sites were searched.", "eV": {"r²SCAN+rVV10": -1.52, "HSE06-D3(BJ)": -1.69, "rev-vdW-DF2": -1.38, "RPBE": -0.45}, "agreement": "The slab's 3 methods with dispersion agree on the sign, and span 0.31 eV, or 20% of r²SCAN+rVV10's value. RPBE, without dispersion, has the same sign as r²SCAN+rVV10.", "zero_point_term_to_add_eV": {"r²SCAN+rVV10": 0.08}}, {"quantity": "reaction energy", "definition": "The energy of the products apart less that of the reactants apart. It's negative where the step releases energy. The surface after was relaxed from this path's end, and may not be in its lowest form.", "eV": {"r²SCAN+rVV10": -0.24, "HSE06-D3(BJ)": -0.27, "rev-vdW-DF2": -0.19, "RPBE": 0.21}, "agreement": "The slab's 3 methods with dispersion agree on the sign, and span 0.08 eV, or 33% of r²SCAN+rVV10's value. RPBE, without dispersion, has the opposite sign to r²SCAN+rVV10.", "zero_point_term_to_add_eV": {"r²SCAN+rVV10": -0.12}}, {"quantity": "reaction energy before anything leaves, with further reactions", "definition": "The energy of the path's end less that of the reactants apart. At the path's end the acid is a salt, with its proton on N142, 2.8 Å from the halide. It isn't that of the equation as written, since other bonds have changed too (in the path's end, N142–H165 formed).", "eV": {"r²SCAN+rVV10": -1.57, "HSE06-D3(BJ)": -1.71, "rev-vdW-DF2": -1.4, "RPBE": -0.4}, "agreement": "The slab's 3 methods with dispersion agree on the sign, and span 0.31 eV, or 20% of r²SCAN+rVV10's value. RPBE, without dispersion, has the same sign as r²SCAN+rVV10.", "zero_point_term_to_add_eV": {"r²SCAN+rVV10": 0.08}}, {"quantity": "desorption energy of what leaves, with further reactions", "definition": "The energy of the products apart less that of the path's end. It includes the surface's relaxation afterwards, and no barrier to it was searched for. At the path's end the acid is a salt, with its proton on N142, 2.8 Å from the halide. It isn't that of the equation as written, since other bonds have changed too (in the path's end, N142–H165 formed).", "eV": {"HSE06-D3(BJ)": 1.44, "rev-vdW-DF2": 1.21, "RPBE": 0.61}, "zero_point_term_to_add_eV": {"r²SCAN+rVV10": -0.2}}], "rate_constants": {"about": "log₁₀ of rates in s⁻¹ over one saddle at one site, by harmonic transition-state theory. Each takes its method's energies, and r²SCAN+rVV10's quantum vibrations of the atoms that the zero-point terms cover, with those under 50 cm⁻¹ raised to that. The spread is that of the methods with dispersion. It isn't the whole error, since tunnelling, other paths, anharmonic motion and the other atoms' entropy are left out. None is given where a barrier is too low for the theory, or from a molecule that the method binds by under 3kT. They haven't been checked against measurements, and aren't rates of growth or etching.", "tables": [{"of": "From the path's start over the saddle. The molecule can desorb instead, so this doesn't rank gases by how readily they react. The products lie above this saddle, so the whole step can be far slower.", "rates": [{"celsius": 100, "log10_per_second": {"r²SCAN+rVV10": 2.4, "HSE06-D3(BJ)": 1.4, "rev-vdW-DF2": 3.2, "RPBE": 4.2}, "spread_in_decades": 1.8}, {"celsius": 200, "log10_per_second": {"r²SCAN+rVV10": 4.9, "HSE06-D3(BJ)": 4.0, "rev-vdW-DF2": 5.4, "RPBE": 6.3}, "spread_in_decades": 1.4}, {"celsius": 300, "log10_per_second": {"r²SCAN+rVV10": 6.4, "HSE06-D3(BJ)": 5.8, "rev-vdW-DF2": 6.9, "RPBE": 7.6}, "spread_in_decades": 1.1}, {"celsius": 400, "log10_per_second": {"r²SCAN+rVV10": 7.6, "HSE06-D3(BJ)": 7.0, "rev-vdW-DF2": 8.0, "RPBE": 8.6}, "spread_in_decades": 1.0}]}]}, "notes": ["HSE06-D3(BJ)'s exact exchange is on VASP's coarser grid (PRECFOCK = Fast). "], "states": {"about": "All of these are r²SCAN+rVV10's, unless a key names another method. An atom's number is its place in the cell, and a bonded neighbour is any atom within about 1.3 times the sum of the covalent radii, which at a saddle can be a mere contact. Energies count from the surface before the step, with any arriving gas far away. An imaginary wavenumber is from DFT's curvature along a direction that the optimiser's model gave, so its size is roughly a lower limit. Stiff vibrations are the harmonic ones above 1300 cm⁻¹, of the atoms around the reacting bonds alone. A slab's gap and edges are those of the whole thin slab at its k-points, surface states and underside included, so they aren't the material's own. Where a molecule has no bound empty level, its LUMO is a state of its box. The dipole is the whole cell's, and is positive where its positive end is on top. Bader's charges are from VASP's smooth valence density, in basins that critic2 found, and in tests lay up to 0.23 e from those of our DFT code (about 6% of Si's, and 10% of H's). ", "in_order": [{"state": "the surface before the step", "is": "a minimum", "lengths_Å": {"N163–H165": 1.01, "H165–N134": 3.98}, "stiff_vibrations_per_cm": [1543, 3191, 3456, 3557], "bonded_neighbours_Å": {"N134": "H139 1.03, Si86 1.73, Ta159 1.95", "N163": "H165 1.01, H164 1.02, Ta159 2.03", "H165": "N163 1.01"}, "bader_charges_e": {"N134": -1.76, "N163": -1.38, "H165": 0.4}, "gap_eV": {"r²SCAN+rVV10": 3.38, "HSE06-D3(BJ)": 4.1}, "band_edges_from_the_vacuum_eV": {"r²SCAN+rVV10": {"highest_filled": -4.36, "lowest_empty": -0.98}, "HSE06-D3(BJ)": {"highest_filled": -4.96, "lowest_empty": -0.86}}, "dipole_e_Å": 0.65}, {"state": "the arriving gas", "is": "a molecule of SiH₂I₂", "lengths_Å": {"Si172–I175": 2.43}, "stiff_vibrations_per_cm": [2241, 2260], "bonded_neighbours_Å": {"Si172": "H173 1.48, H174 1.48, I176 2.43, I175 2.43", "I175": "Si172 2.43"}, "bader_charges_e": {"Si172": 2.34, "I175": -0.56}, "homo_lumo_gap_eV": {"r²SCAN+rVV10": 4.9, "HSE06-D3(BJ)": 5.48}}, {"state": "the path's start", "is": "a minimum", "energy_eV": -1.52, "lengths_Å": {"Si172–N163": 1.8, "N163–H165": 1.03, "Si172–I175": 2.8, "H165–I175": 3.12, "H165–N134": 3.16}, "stiff_vibrations_per_cm": [1543, 2258, 2319, 2988, 3327, 3383], "bonded_neighbours_Å": {"N134": "H139 1.05, Si86 1.75, Ta159 1.93", "N163": "H165 1.03, H164 1.03, Si172 1.80, Ta159 2.40", "H165": "N163 1.03", "Si172": "H174 1.46, H173 1.47, N163 1.80, I176 2.72, I175 2.80", "I175": "Si172 2.80"}, "bader_charges_e": {"N134": -1.74, "N163": -1.65, "H165": 0.47, "Si172": 2.48, "I175": -0.63, "sum over the atoms from the gas": -0.01}, "gap_eV": {"r²SCAN+rVV10": 2.72, "HSE06-D3(BJ)": 3.66}, "dipole_e_Å": -0.31}, {"state": "the saddle", "is": "a saddle", "energy_eV": -0.53, "lengths_Å": {"Si172–N163": 1.69, "N163–H165": 2.8, "Si172–I175": 4.0, "H165–I175": 1.62, "H165–N134": 4.72}, "angles_deg": {"H165–N163–Si172": 88, "I175–Si172–N163": 83}, "stiff_vibrations_per_cm": [2204, 2239, 2246, 3126, 3432], "bonded_neighbours_Å": {"N134": "H139 1.04, Si86 1.74, Ta159 1.94", "N163": "H164 1.02, Si172 1.69, Ta159 2.11", "H165": "I175 1.62", "Si172": "H174 1.48, H173 1.48, N163 1.69, I176 2.52", "I175": "H165 1.62"}, "bader_charges_e": {"N134": -1.75, "N163": -1.8, "H165": -0.01, "Si172": 2.61, "I175": 0.02}, "gap_eV": {"r²SCAN+rVV10": 2.91, "HSE06-D3(BJ)": 3.8}, "dipole_e_Å": 0.23}, {"state": "the path's end", "is": "a minimum", "energy_eV": -1.57, "lengths_Å": {"Si172–N163": 1.7, "N163–H165": 4.35, "Si172–I175": 3.79, "H165–I175": 2.78, "H165–N134": 4.86}, "stiff_vibrations_per_cm": [2248, 2278, 3158, 3227, 3425], "bonded_neighbours_Å": {"N134": "H139 1.03, Si86 1.72, Ta159 1.96", "N163": "H164 1.02, Si172 1.70, Ta159 2.05", "H165": "N142 1.03", "Si172": "H174 1.47, H173 1.47, N163 1.70, I176 2.53", "I175": "none"}, "bader_charges_e": {"N134": -1.78, "N163": -1.76, "H165": 0.52, "Si172": 2.61, "I175": -0.75}, "gap_eV": {"r²SCAN+rVV10": 2.98, "HSE06-D3(BJ)": 3.65}, "dipole_e_Å": -0.62, "other_bonds_since_the_reactants": "N142–H165 formed"}, {"state": "the surface after the step", "is": "a minimum", "lengths_Å": {"Si172–N163": 1.69}, "stiff_vibrations_per_cm": [2187, 2244, 3131, 3432], "bonded_neighbours_Å": {"N134": "H139 1.04, Si86 1.74, Ta159 1.94", "N163": "H164 1.02, Si172 1.69, Ta159 2.09", "Si172": "H174 1.48, H173 1.49, N163 1.69, I176 2.51"}, "bader_charges_e": {"N134": -1.75, "N163": -1.79, "Si172": 2.62}, "gap_eV": {"r²SCAN+rVV10": 2.95, "HSE06-D3(BJ)": 3.81}, "band_edges_from_the_vacuum_eV": {"r²SCAN+rVV10": {"highest_filled": -4.81, "lowest_empty": -1.86}, "HSE06-D3(BJ)": {"highest_filled": -5.4, "lowest_empty": -1.59}}, "dipole_e_Å": 0.28}, {"state": "the leaving gas", "is": "a molecule of HI", "lengths_Å": {"H165–I175": 1.61}, "stiff_vibrations_per_cm": [2342], "bonded_neighbours_Å": {"H165": "I175 1.61", "I175": "H165 1.61"}, "bader_charges_e": {"H165": -0.04, "I175": 0.04}, "homo_lumo_gap_eV": {"r²SCAN+rVV10": 5.61, "HSE06-D3(BJ)": 6.2}}]}, "structures": {"about": "Positions in Å of the reacting groups and the atoms that hold them, with the vacuum along +z. The slab is periodic in its plane, so two bonded atoms may be printed a cell apart. The minima and saddles are r²SCAN+rVV10's.", "the path's start": "Si86 1.53 9.83 12.99; N134 1.91 8.87 14.41; H139 1.76 7.88 14.12; N142 4.34 12.50 14.44; Ta159 2.03 9.12 16.32; N163 4.24 8.20 16.34; H164 4.09 7.29 15.89; H165 4.80 8.73 15.66; Si172 5.30 7.91 17.76; H173 6.66 7.42 17.50; H174 4.75 8.29 19.06; I175 6.48 10.46 17.64; I176 4.54 5.32 18.09", "the saddle": "Si86 1.53 9.83 13.00; N134 1.95 8.91 14.42; H139 1.80 7.91 14.18; N142 4.32 12.51 14.44; Ta159 2.17 9.23 16.32; N163 4.15 8.50 16.46; H164 4.59 8.28 15.57; H165 5.71 10.82 16.52; Si172 5.05 7.91 17.76; H173 6.52 7.99 17.55; H174 4.65 8.56 19.03; I175 6.77 11.52 17.53; I176 4.72 5.46 18.20", "the path's end": "Si86 1.51 9.81 13.01; N134 1.93 8.91 14.42; H139 1.79 7.91 14.22; N142 4.35 12.43 14.49; Ta159 2.25 9.35 16.30; N163 4.12 8.52 16.41; H164 4.61 8.35 15.53; H165 5.35 12.35 14.75; Si172 5.11 8.07 17.73; H173 6.56 8.04 17.44; H174 4.75 8.76 18.97; I175 6.67 11.45 17.04; I176 4.66 5.63 18.24"}, "notes_on_the_results": {"doubts": ["A form in which the Si bridges both N atoms and has lost its second I lies lower, but that is a further reaction.", "Off the path, the search met a minimum at -1.63 eV in r²SCAN+rVV10, in which bonds have already changed (Si172–I176 parted). So there may be an easier way, and no value counts from it.", "By the path's end, N142–H165 formed too. The equation doesn't show that, and the energies include it.", "One of the potential's lowest adsorbed complexes reacted as DFT relaxed it, by this step or another, so there may be a way with no barrier, or a deeper well before the saddle.", "At the saddle none of the step's own bonds is clearly forming or breaking: each is either well beyond a bond's length or little changed by the unstable mode, in which H165 moves most. So it's either a very loose saddle or that of another motion on the way, such as a group's turning. Values that rest on it are this path's, and a better path may lie lower."]}, "run_times": ["search for the lowest product with the learned potential PET-MAD and D3(BJ), 6 runs (165 to 176 atoms): 679 to 1,334 s each on 16 vCPUs (AMD EPYC, Intel Xeon).", "first guesses at the step's saddles with the learned potential PET-MAD and D3(BJ), 6 runs (165 to 176 atoms): 619 to 1,384 s each on 16 vCPUs (AMD EPYC, Intel Xeon).", "relaxations with a learned potential, and not DFT, 7 runs (163 to 176 atoms): 26 to 55 s each on one shared H100.", "checks of the proposed structures with the learned potential PET-MAD and D3(BJ), 7 runs (165 to 176 atoms): 49 to 674 s each on 8 vCPUs (AMD EPYC, Intel Xeon).", "r²SCAN+rVV10 relaxation in VASP, with the learned potential PET-MAD choosing the steps (159 atoms): 1,488 s on 16 vCPUs (AMD EPYC).", "r²SCAN+rVV10 single point in VASP, after a rough start in RPBE, 40 runs (159 to 176 atoms): 297 to 1,496 s each on 32 vCPUs (AMD EPYC, Intel Xeon).", "r²SCAN+rVV10 relaxation of a molecule in VASP, with the learned potential PET-MAD choosing the steps, 4 runs (2 to 6 atoms): 84 to 480 s each on 8 vCPUs (AMD EPYC).", "r²SCAN+rVV10 single point of a molecule in VASP, after a rough start in RPBE, 4 runs (2 to 6 atoms): 120 to 684 s each on 8 vCPUs (AMD EPYC, Intel Xeon).", "r²SCAN+rVV10 relaxation in VASP, with the learned potential PET-MAD choosing the steps, 36 runs (163 to 176 atoms): 318 to 2,087 s each on 32 vCPUs (AMD EPYC, Intel Xeon).", "search for the step's paths with the learned potential PET-MAD and D3(BJ) (176 atoms): 11,921 s on 16 vCPUs (AMD EPYC).", "searches for saddles and their ends with a learned potential, and not DFT, 3 runs (176 atoms): 54 to 609 s each on one shared H100.", "turning groups about their bonds, with no energies: 4 s on 4 vCPUs (Intel Xeon).", "r²SCAN+rVV10 search for saddles and their ends in VASP, with the learned potential PET-MAD choosing the steps (176 atoms): 59,164 s on 32 vCPUs (Intel Xeon).", "rev-vdW-DF2 single point of a molecule in VASP, after a rough start in RPBE, 2 runs (2 to 5 atoms): 29 to 62 s each on 8 vCPUs (AMD EPYC, Intel Xeon).", "RPBE single point of a molecule in VASP, after a rough start in RPBE, 2 runs (2 to 5 atoms): 17 to 41 s each on 8 vCPUs (AMD EPYC).", "HSE06-D3(BJ) single point of a molecule in VASP, after a rough start in RPBE, 2 runs (2 to 5 atoms): 20 to 32 s each on 8 vCPUs (Intel Xeon).", "rev-vdW-DF2 single point in VASP, after a rough start in RPBE, 6 runs (171 to 176 atoms): 546 to 1,139 s each on 16 vCPUs (AMD EPYC, Intel Xeon).", "RPBE single point in VASP, after a rough start in RPBE, 6 runs (171 to 176 atoms): 310 to 864 s each on 16 vCPUs (AMD EPYC, Intel Xeon).", "HSE06-D3(BJ) single point in VASP, after a rough start in RPBE, 6 runs (171 to 176 atoms): 704 to 2,982 s each on 32 vCPUs (AMD EPYC, Intel Xeon).", "r²SCAN+rVV10 force constants by finite differences in VASP, 6 runs (171 to 176 atoms): 6,706 to 31,122 s each on 32 vCPUs (AMD EPYC, Intel Xeon).", "r²SCAN+rVV10 force constants by finite differences in VASP, 2 runs (2 to 5 atoms): 211 to 1,104 s each on 8 vCPUs (AMD EPYC, Intel Xeon)."]}